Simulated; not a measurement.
{"formula": "HfAsS", "space_group": "Immm", "property": "electric field gradients and quadrupole couplings", "method": {"name": "r²SCAN", "program": "our DFT code", "known_error": "In our tests on 74 crystals, 83 quadrupole couplings of various elements lay typically 10% from the measured ones, and within 25% four times in five, though small ones can be far off."}, "notes": ["The gradients are for atoms at rest. Vzz is the tensor's principal value of largest size. A coupling is the size of eQVzz/h, for the isotope's tabulated quadrupole moment Q (Stone, IAEA, INDC(NDS)-0833, 2021).", "Spin–orbit coupling is left out, which can move the gradients at and beside Hf. In our tests it moved some heavy elements' by next to nothing, and Bi's in Bi₂Se₃ by over half."], "caution": "Some of these results are doubtful; see the notes after them.", "values": {"sites": {"Hf": {"Vzz_1e21_V_per_m2": 8.31, "asymmetry": 0.67, "isotope": "177Hf", "quadrupole_coupling_size_MHz": 677, "highest_NQR_line_MHz": 138}, "As": {"Vzz_1e21_V_per_m2": 20.0, "asymmetry": 0.44, "Vzz_axis": "along b (towards a neighbouring As)", "isotope": "75As", "quadrupole_coupling_size_MHz": 150, "highest_NQR_line_MHz": 77.6}, "S": {"Vzz_1e21_V_per_m2": -1.98, "asymmetry": 0.12, "isotope": "33S", "quadrupole_coupling_size_MHz": 3.33, "highest_NQR_line_MHz": 1.67}}}, "structure": {"cell": {"a": 3.61, "b": 5.084, "c": 12.357}, "sites": [["Hf", "4i", 0, 0, 0.3619], ["As", "4g", 0, 0.2361, 0], ["S", "4j", 0.5, 0, 0.2133]], "relaxed_in": "r²SCAN", "starting_structure": "a calculated one from the Alexandria database"}, "ground_state": {"method": "r²SCAN", "program": "our DFT code", "energy_above_hull_meV_per_atom": 0, "magnetic_order": "none"}, "repeats": [{"of": "a calculation of field gradients", "report": ["Electric field gradients at As, by VASP in r²SCAN, for the crystal at rest. Vzz is the tensor's principal value of largest size, in 10²¹ V/m², and η its asymmetry. C_Q is the size of eQVzz/h, for ⁷⁵As, which has spin 3/2 and Q = +311 mb. Every atom is held where it was in our DFT code's calculation of the field gradients.", "As: Vzz = +18.8 along b (towards a neighbouring As) and η = 0.45, so ⁷⁵As has C_Q = 141 MHz and its NQR line at 73.0 MHz.", "Vzz at other sites: Hf +8.57, S −1.91.", "Spin–orbit coupling is left out, which can move the gradients at and beside Hf.", "In our tests in r²SCAN, gradients of over 10²¹ V/m² differed between the two codes by 2.5% in the median, and by 14% or more at one site in ten.", "The number of sites follows from the structure, which the repeat holds, so it isn't checked."]}], "notes_on_the_results": {"notes": ["By Löwdin's projections, As's p orbital along the axis of Vzz holds 0.98 electrons, and the two across it 1.31 each on average. These counts move charge from anions to cations, so they compare only between sites with like neighbours, and to about 0.03 electron. In our tests such counts followed large changes of a gradient, but not always those of about 10%.", "At Hf and S, a coarser mesh of k-points may change the gradient by up to a quarter, or by 0.04 × 10²¹ V/m² where it is small."]}, "run_times": {"this_property": ["Our DFT code, r²SCAN single point with electric field gradients, 2 runs (6 atoms): 15 s (2,000 k-points) and 22 s (3,840 k-points) on 16 vCPUs (AMD EPYC).", "Our DFT code, r²SCAN single point (6 atoms, 800 k-points): 25 s on 4 vCPUs (AMD EPYC).", "Together these used 12 vCPU-minutes."]}}